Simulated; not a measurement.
{"formula": "Y0.25Pr0.75VO3", "space_group": "Pnma", "property": "random alloy", "of": {"alloy": "Y1-xPrxVO3", "x": 0.75}, "method": {"name": "r²SCAN+U (U = 1 eV on V) on a special quasirandom cell of 80 atoms, at 0 K and without the entropy of mixing; the gap is HSE06's without spin–orbit coupling, from that cell's highest filled level to its lowest empty one", "program": "Our DFT code, and icet 4.0 for the arrangement", "known_error": "In our tests on seven magnetic oxides of Ti or V, HSE06's gap was 0.9 to 2.2 eV wider than the measured one."}, "notes": ["The gap is that of one small arrangement, whose outermost levels may lie on a few atoms, so it can differ in a larger cell.", "In our tests two codes' mixing energies differed by up to 1.3 meV per atom, which here would be 0.03 eV in the interaction parameter.", "Holding 4f in the core leaves false steps in volume: in our tests on insulators it was about 2% too large with Pr or Nd and 1 to 2% too small with Dy to Tm, against about 0.5% too large with La, Y or Lu. So the end members' difference in size, and the mixing energy that comes from it, can be far off where that difference is small.", "All these orders and moments are of the electrons outside the 4f shells of Pr, which are held in the core. Real 4f moments add to or oppose them, and can outweigh them.", "r²SCAN+U can choose the wrong magnetic order for an end member, or give one to a crystal that really has none.", "The cell holds only 4 Y atoms, so it is a rough stand-in for a random alloy.", "The distances are means over each shared site's 8 nearest atoms.", "The formation energy is relative to double hcp Pr, hcp Y (ferromagnetic in r²SCAN, unlike the real metal; the moments lower that metal by about 40 meV per Y atom), V's fitted energy and O₂'s fitted energy.", "Pr is calculated as trivalent, with its 4f electrons held in the core, so their moment and levels are left out. Its PAW file is pslibrary's, regenerated with an added f projector that was set by agreement with VASP."], "structure": {"cell": {"a": 5.638, "b": 7.745, "c": 5.448}, "sites": [[{"Y": 0.25, "Pr": 0.75}, "4c", 0.0543, 0.25, 0.4862], ["V", "4a", 0, 0, 0], ["O", "4c", 0.4739, 0.25, 0.5899], ["O", "8d", 0.2057, 0.5477, 0.7038]], "relaxed_in": "r²SCAN+U", "starting_structure": "one between the relaxed YVO3 and PrVO3, both begun in the structure of YVO3, which is a measured one from the Crystallography Open Database"}, "values": {"band_gap_eV": 2.55, "mixing_energy_meV_per_atom": 8.2, "interaction_parameter_eV_per_shared_site": 0.219, "formation_energy_eV_per_atom": -3.209, "net_spin_moment_without_4f_moments_μB_per_atom": 0.4, "mean_sizes_of_spin_moments_in_atomic_spheres_without_4f_moments_μB": {"V": 1.51}, "density_g_per_cm3": 6.33, "volume_Å3_per_atom": 11.89, "volume_above_vegards_law_percent": 0.2, "mean_nearest_neighbour_distances_Å": {"Y–O": 2.47, "Pr–O": 2.54}}, "ground_state": {"method": "r²SCAN+U", "program": "our DFT code", "energy_above_hull_meV_per_atom": 8}, "notes_on_the_results": {"notes": ["The cell's spins were started in the ferromagnetic order that was found for YVO3, with its ions' orbitals filled as in the end members. Another cell, which was started in PrVO3's order, gave a mixing energy of 9.3 meV per atom, at x = 0.75. No other start was tried, so a lower state may exist, and a real alloy's spins may be disordered. The mixing energy is taken from each end member's own lowest state, which for PrVO3 is antiferromagnetic.", "The structure is the supercell's average, in YVO3's symmetry, and the atoms lie up to 0.14 Å from its sites. A learned potential took the relaxation's first steps, and DFT finished it.", "Holding 4f in the core leaves false steps in formation energy from one lanthanide to the next. In our tests against measurement, and relative to La₂O₃, the sesquioxides in plain r²SCAN are bound too weakly by 0.4 eV for each Pr, 0.25 for Nd and 0.1 for Sm, and too strongly by up to 0.1 for Tb to Er and 0.2 for Tm. Gd's and Lu's, with 4f in the valence, are 0.15 and 0.2 too weak on that scale. The steps are smaller in alloys. A frozen 4f shell overstates the lanthanides' contraction. In our r²SCAN tests against measured cells, insulators' volumes were typically 2% too large with Pr or Nd and 1 to 2% too small with Dy to Tm, against 0.5% too large with Y, La or Lu. Pr's filled 4f level can really lie above the anions' bands, and narrow the gap greatly. Pr₂O₃'s measured optical gap is 3.9 eV (quoted by Boust et al., arXiv:2110.00400), while in our test HSE06 gave 5.3 with Pr's 4f shell frozen."]}, "run_times": {"this_property": ["Our DFT code, r²SCAN+U single point, 12 runs (20 atoms): from 7 s (90 k-points, light settings) to 74 s (192 k-points, spin-polarised) on 4 vCPUs, summing to 6.8 min.", "Our DFT code, r²SCAN+U single point, 21 runs (spin-polarised): from 14 s (20 atoms, 90 k-points, light settings) to 2.0 min (40 atoms, 48 k-points, light settings) on 16 vCPUs, summing to 20 min.", "Our DFT code, r²SCAN+U search for the lowest filling of the orbitals, 7 runs (spin-polarised, light settings): from 35 s to 21 min (both of those: 20 atoms, 18 k-points) on 4 vCPUs (Intel Xeon), summing to 38 min.", "Our DFT code, r²SCAN+U relaxation, 2 runs (20 atoms, spin-polarised): 73 s (90 k-points, 4 steps) and 84 s (36 k-points, 8 steps) on 4 vCPUs.", "Our DFT code, r²SCAN+U relaxation (40 atoms, 24 k-points, spin-polarised, 5 steps): 6 s on one H100 GPU.", "Our DFT code, r²SCAN+U single point with band energies (20 atoms, 200 k-points, bands at 118 k-points, spin-polarised): 41 s on 16 vCPUs (AMD EPYC).", "Our DFT code, r²SCAN+U single point with band energies (20 atoms, 200 k-points, bands at 24 k-points, spin-polarised): 64 s on 4 vCPUs (Intel Xeon Platinum 8375C).", "The learned potential PET-OMat, first guess at the structure, which DFT may not use (20 atoms): 9 s on 4 vCPUs (AMD EPYC).", "Our DFT code, r²SCAN+U single point, 22 runs: from 17 s (20 atoms, 36 k-points, light settings) to 78 s (40 atoms, 12 k-points, spin-polarised, light settings) on 4 vCPUs (Intel Xeon), summing to 16 min.", "Our DFT code, r²SCAN+U single point, 42 runs (spin-polarised): from 13 s (20 atoms, 96 k-points, light settings) to 33 min (80 atoms, 48 k-points) on 16 vCPUs (Intel Xeon), summing to 90 min.", "Our DFT code, r²SCAN+U relaxation, 12 runs (spin-polarised): from 21 s (20 atoms, 72 k-points, 4 steps) to 22 min (80 atoms, 3×3×3 k-mesh, 4 steps) on 16 vCPUs (Intel Xeon), summing to 50 min.", "Our DFT code, r²SCAN+U single point with band energies, 6 runs (spin-polarised): from 27 s (20 atoms, 150 k-points, bands at 20 k-points) to 38 min (80 atoms, 48 k-points, bands at 36 k-points) on 16 vCPUs (Intel Xeon), summing to 65 min.", "The learned potential PET-OMat, relaxations of the shaken end members, with the choice of their supercell (80 atoms): 43 s on 4 vCPUs (AMD EPYC).", "icet and the learned potential PET-OMat, search for a special quasirandom structure, and its relaxation to start DFT from (80 atoms): 38 s on 4 vCPUs (AMD EPYC).", "Our DFT code, r²SCAN+U relaxation, unconverged, 2 runs (80 atoms, 3×3×3 k-mesh, spin-polarised, 6 steps): 41 to 72 min each on 16 vCPUs (Intel Xeon).", "Our DFT code, HSE06 single point with band energies (80 atoms, 8 k-points, bands at 2 k-points, spin-polarised): 3.2 h on 32 vCPUs (Intel Xeon).", "Together these used 198 vCPU-hours and 6 s of an H100.", "Its runs, timed or not, include those on its pure end members."]}}